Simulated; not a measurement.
{"formula": "Hg3ZnS4", "space_group": "P-43m", "property": "point defect", "of": {"defect": "Li on Hg's site"}, "method": {"name": "HSE06 supercell at one k-point, with the atoms held where r²SCAN+rVV10 left them after a search in PBEsol, and corrected for its size", "program": "VASP 6.6.1, with our DFT code for the band gap and the permittivities, and pydefect 0.10.1 for the correction", "known_error": "Only two deep acceptors' levels were checked, which were 0.06 and 0.13 eV deeper than measured."}, "notes": ["This Li has no valence electron left to give once the defect's charge is −1, so at +1 the further holes are on the host's atoms. Only the nearest neighbours are listed, so longer bonds may be left out."], "caution": "Some of these results are doubtful; see the notes after them.", "values": {"host_band_gap_eV": 1.04, "stable_charges": [1, -1], "transition_levels": [{"charges": "+1/-1", "above_valence_band_eV": 0.21, "below_conduction_band_eV": 0.83}]}, "structure": {"cell": {"a": 5.757}, "sites": [["Hg", "3c", 0, 0.5, 0.5], ["Zn", "1a", 0, 0, 0], ["S", "4e", 0.2343, 0.2343, 0.2343]], "relaxed_in": "r²SCAN+rVV10", "starting_structure": "a calculated one from the Alexandria database"}, "ground_state": {"method": "r²SCAN+rVV10", "program": "our DFT code", "energy_above_hull_meV_per_atom": 42, "magnetic_order": "none"}, "notes_on_the_results": {"notes": ["Charges from +1 to −1 were calculated, in a supercell of 48 atoms whose images lie 10.0 Å apart. There, at one mean-value k-point, away from Γ, VASP relaxed ten defect structures with PBEsol, and then, with r²SCAN+rVV10, the best at each charge that the defect held. A relaxation stops, often at its first step in the second functional, once it is predicted to gain under 4 meV more in the first or 8 meV in the second, and that gain is counted. One that runs out of steps may have up to 50 meV left. The size correction (after Kumagai and Oba) uses a static permittivity of 18.5, from our DFT code's perturbation theory with r²SCAN. That functional gives this crystal a direct gap of only 0.44 eV, so the permittivity is a rough one, from a coarse k-mesh that avoids the points of high symmetry.", "VASP then ran HSE06 on two of the defect's structures and on the perfect cell, with the atoms held. Those are the states that were stable in r²SCAN or might become so, and the hybrid hasn't tested any other charge. The valence-band top is the perfect cell's highest level, moved by r²SCAN's step from its k-point to the true top, and the gap of 1.0 eV is HSE06's by our DFT code. These values leave out spin–orbit coupling, which narrows the ground state's gap by 0.04 eV.", "As the Fermi level rises through the gap, the defect's charge goes from +1 to −1. (+1/−1) lies 0.21 eV above the valence-band top and 0.83 eV below the conduction-band bottom. It takes more than one electron at once (negative U), and there the charge 0 lies 0.18 eV higher by a hydrogen-like estimate.", "Counting from the valence-band top, the study from r²SCAN+rVV10's energies, in the same gap, has (+1/−1) at 0.06 eV.", "At a charge of −1, it has 4 S at 2.43 Å, where Hg had 4 S at 2.55 Å. At a charge of +1, it has 4 S at 2.32 to 2.41 Å, where Hg had 4 S at 2.55 Å, and lies 0.4 Å off the site, and 2 S atoms have moved 1.0 Å off their sites, and two S have formed a bond of 2.12 Å.", "The remaining notes are on the crystal's structure and ground state.", "In r²SCAN+rVV10, a gap as narrow as this crystal's is often half the real one, or less."]}, "run_times": {"this_property": ["Our DFT code, r²SCAN single point, 2 runs (8 atoms): 4 s (54 k-points) and 6 s (256 k-points) on 4 vCPUs (AMD EPYC).", "Our DFT code, r²SCAN single point with band energies, 3 runs (8 atoms): from 5 s (128 k-points, bands at 2 k-points) to 12 s (128 k-points, bands at 48 k-points) on 4 vCPUs (AMD EPYC), summing to 25 s.", "Our DFT code, HSE06 single point with band energies (8 atoms, 5×5×5 k-mesh, bands at 2 k-points): 45 s on 16 vCPUs (AMD EPYC).", "Our DFT code, r²SCAN DFPT permittivity and Born charges with their ground state (8 atoms, 54 k-points): 1.7 min on 4 vCPUs (AMD EPYC).", "Our DFT code, r²SCAN DFPT Γ-point phonons with their ground state (8 atoms, 54 k-points): 9.4 min on 4 vCPUs (AMD EPYC).", "pydefect, finite-size charge corrections, 12 runs: 2 to 3 s each on 4 vCPUs (AMD EPYC), summing to 26 s.", "Its runs, timed or not, include those on the perfect crystal, and the semilocal search for the defect's structures."]}}